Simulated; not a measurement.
{"formula": "AgInCr4S8", "space_group": "F-43m", "property": "lattice thermal conductivity", "of": {"temperature_K": 300}, "method": {"name": "the phonons' Boltzmann equation with three-phonon, four-phonon and isotope scattering but none by spins, and wave-like tunnelling between branches, on forces from r²SCAN", "program": "The DFT code, phono3py 4.13 and FourPhonon 1.3, with our own scripts for the force constants", "known_error": "In our test of r²SCAN near 300 K on 44 crystals that are bonded in three dimensions, it lay typically 13% above single crystals' measured values and 50% above polycrystals', and one in ten was off by a factor of 2. None of those was a metal or a magnet, or held hydrogen."}, "notes": ["The crystal is taken as perfectly ordered, and any mixing of its elements on one kind of site, as in a solid solution, would usually lower the conductivity, and greatly if their masses differ widely.", "The conductivity is a mean over directions, for the perfect lattice as it is at 0 K, whether or not that survives to this temperature.", "The force constants were fitted to the forces in 56 randomly displaced supercells, with Born charges found by perturbation theory with PBEsol+U, on the crystal as relaxed in that, with a U of 2.8 eV on Cr.", "The forces are those of the ferromagnetic state that was calculated, at 0 K. Heat that the spins carry is left out, and so is their scattering of phonons. That scattering would lower the lattice's part, above all where the spins are disordered. In our test at 300 K, MnF₂, MnO and MnTe, and NiO and Fe₂O₃ with a U, came out at 0.7 to 1.4 times their measured conductivities, but Cr₂O₃ at 3.4 times.", "The strongest bonds set the cubic forces' share, which says little of a loosely held atom.", "The carriers' medians are weighted by the heat that each mode carries, and that of the free path needn't be the product of the other two. These medians follow whichever modes still carry the heat, so more scattering can raise them.", "Branches are counted from the lowest at each wavevector.", "The phonons' mesh has 729 wavevectors, and a listed mode's share of the heat is that of all its equivalent wavevectors together. The modes nearest Γ also stand for the longer waves that the mesh misses, so their shares, and those of the lowest frequencies, depend on the mesh.", "Tunnelling between branches is in the conductivity, and is left out of the shares of the heat and of the medians.", "An element's sites are numbered in the order in which the structure lists them.", "The heat capacity and the diffusivity too are the vibrations' alone.", "Wavevectors q are in the reciprocal axes of the conventional cell.", "The remaining notes are on the crystal's structure and ground state.", "r²SCAN can choose the wrong magnetic order, or give one to a crystal that really has none."], "caution": "The crystal's structure or ground state is in some doubt; see the notes after the results.", "values": {"conductivity_W_per_m_K": 8.8, "isotopically_pure_conductivity_W_per_m_K": 8.8, "conductivity_in_100_nm_grains_W_per_m_K": 3.9, "frequency_below_which_heat_is_carried_in_100_nm_grains_cm-1": {"50%": 63, "90%": 196}, "percent_of_heat_by_the_lowest_three_branches_in_100_nm_grains": 56, "lattice_thermal_diffusivity_mm2_per_s": 4.6, "isochoric_heat_capacity_MJ_per_m3_K": 1.91, "heat_carriers": {"median_free_path_nm": 150, "median_speed_km_per_s": 2.6, "median_lifetime_ps": 59, "percent_of_heat_capacity_that_carries_half_the_heat": 0.42}, "frequency_below_which_heat_is_carried_cm-1": {"50%": 37, "90%": 149}, "percent_of_heat_by_frequency_cm-1": {"0 to 20": 14, "20 to 40": 39, "40 to 60": 19, "60 to 80": 6, "80 to 100": 2, "100 to 120": 2, "120 to 140": 5, "140 to 160": 5, "160 to 180": 1, "180 to 200": 3, "over 200": 4}, "percent_of_heat_by_branch": {"1": 26, "2": 29, "3": 24, "4": 0, "5": 0, "6": 1, "7 to 42": 19}, "modes_that_carry_the_most_heat": [{"branch": 3, "at": "q = (1/9, 1/9, 1/9)", "equivalent_wavevectors": 8, "frequency_cm-1": 36, "speed_km_per_s": 5.6, "lifetime_ps": 99, "percent_of_heat": 11.0}, {"branch": 2, "at": "q = (1/9, 1/9, 1/9)", "equivalent_wavevectors": 8, "frequency_cm-1": 17, "speed_km_per_s": 2.6, "lifetime_ps": 280, "percent_of_heat": 7.0}, {"branch": 1, "at": "q = (1/9, 1/9, 1/9)", "equivalent_wavevectors": 8, "frequency_cm-1": 17, "speed_km_per_s": 2.6, "lifetime_ps": 280, "percent_of_heat": 7.0}, {"branch": 3, "at": "q = (2/9, 0, 0)", "equivalent_wavevectors": 6, "frequency_cm-1": 38, "speed_km_per_s": 5.1, "lifetime_ps": 75, "percent_of_heat": 5.0}, {"branch": 1, "at": "q = (1/3, 1/9, 1/9)", "equivalent_wavevectors": 24, "frequency_cm-1": 34, "speed_km_per_s": 2.9, "lifetime_ps": 67, "percent_of_heat": 4.3}, {"branch": 2, "at": "q = (1/3, 1/9, 1/9)", "equivalent_wavevectors": 24, "frequency_cm-1": 35, "speed_km_per_s": 2.7, "lifetime_ps": 74, "percent_of_heat": 4.0}, {"branch": 2, "at": "q = (2/9, 2/9, 0)", "equivalent_wavevectors": 12, "frequency_cm-1": 32, "speed_km_per_s": 3.0, "lifetime_ps": 99, "percent_of_heat": 3.7}, {"branch": 1, "at": "q = (2/9, 0, 0)", "equivalent_wavevectors": 6, "frequency_cm-1": 23, "speed_km_per_s": 3.0, "lifetime_ps": 140, "percent_of_heat": 3.2}], "heat_capacity_weighted_anharmonic_linewidth_percent_of_frequency": 0.71, "cubic_forces_at_classical_thermal_displacements_percent_of_harmonic": 16, "four_phonon_percent_of_heat_carrying_phonons_scattering": 7, "tunnelling_percent_of_conductivity": 3}, "structure": {"cell": {"a": 10.245}, "sites": [["Ag", "4a", 0, 0, 0], ["In", "4c", 0.25, 0.25, 0.25], ["Cr", "16e", 0.6291, 0.6291, 0.6291], ["S", "16e", 0.3891, 0.3891, 0.3891], ["S", "16e", 0.8606, 0.8606, 0.8606]], "relaxed_in": "r²SCAN", "starting_structure": "a calculated one from the Materials Project"}, "ground_state": {"method": "r²SCAN", "program": "dft", "energy_above_hull_meV_per_atom": 0, "magnetic_order": "ferromagnetic"}, "notes_on_the_results": {"notes": ["The conductivity would be 7% higher without four-phonon scattering, and 1% lower in the relaxation-time approximation.", "Our own correction for the longest sound waves, which phono3py's mesh samples poorly, gives 17% of the conductivity.", "The grains' walls are taken to scatter every phonon. The conductivity in grains includes 0.18 W/(m K) of tunnelling, which was calculated again with the walls' scattering added to the modes' widths.", "By the fitted force constants, the lowest optical mode at Γ is 88 cm⁻¹, with 76% of its kinetic energy on Ag; and the lowest mode of the waves that double the cell, at L, is 58 cm⁻¹, moving the atoms mostly across the wavevector, with 39% of its kinetic energy on Ag, 29% on S (17% on S2 and 11% on S1) and 24% on Cr. A mode can be low because its atoms are heavy, so these shares needn't show which atom is held most loosely.", "A separate calculation of its harmonic spectrum, by frozen waves, found no imaginary mode at its own wavevectors.", "The remaining notes are on the crystal's structure and ground state.", "The gap depends on the magnetic order: on the k-points of the final runs in r²SCAN, an order with opposed spins at +5.1 meV per Cr has a gap about 0.7 eV wider than the given order's.", "Without a U, the gap in r²SCAN of a compound with moments on an open d shell can be several times too narrow."]}, "run_times": {"this_property": ["Drawing of randomly displaced supercells: 2 s on 4 vCPUs (Intel Xeon).", "r²SCAN single point, 60 runs (spin-polarised): from 12 s (42 atoms, 9 k-points) to 59 s (70 atoms, 16 k-points) on 16 vCPUs (AMD EPYC), summing to 28 min.", "PBEsol+U single point, 3 runs (14 atoms, spin-polarised): from 14 s (4×4×4 k-mesh) to 22 s (6×6×6 k-mesh) on 4 vCPUs (AMD EPYC), summing to 51 s.", "PBEsol+U relaxation (14 atoms, 4×4×4 k-mesh, spin-polarised, 6 steps): 24 s on 4 vCPUs (AMD EPYC).", "PBEsol+U single point with band energies, 2 runs (14 atoms, 5×5×5 k-mesh, spin-polarised): 14 s (bands at 2 k-points) and 33 s (bands at 33 k-points) on 4 vCPUs (AMD EPYC).", "PBEsol+U DFPT permittivity and Born charges with their ground state (14 atoms, 5×5×5 k-mesh, 6×6×6 k-mesh for the density and further k-points of its own for the field's response, spin-polarised): 3.0 min on 16 vCPUs (AMD EPYC).", "phono3py and FourPhonon, phonon Boltzmann transport with three-phonon scattering and randomly sampled four-phonon processes, after a fit of force constants to given forces (14 atoms, 729 three-phonon q-points): 83 s on 16 vCPUs (AMD EPYC).", "Together these used 8.7 vCPU-hours."]}}